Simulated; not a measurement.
{"formula": "Pd2RuTe6", "space_group": "Pnnm", "property": "Mössbauer parameters", "of": {"nucleus": "99Ru"}, "method": {"name": "r²SCAN+rVV10", "program": "dft", "known_error": "In our tests its isomer shifts missed 11 measured ones by 0.06 mm/s on average, of a range of 1.9."}, "notes": ["The parameters are for atoms at rest. Velocities are for the γ ray of 89.4 keV. The coupling is eQVzz, for the excited level's tabulated quadrupole moment Q of +231 mb (Stone, IAEA, INDC(NDS)-0833, 2021).", "The isomer shift is against Ru metal, from the density at the nucleus by a straight line that is fitted to the measured shifts of 11 sites. Four of those are complex ions, which we calculated in salts of our own choice. We haven't compared this nucleus's calculated couplings with measured ones.", "Spin–orbit coupling is left out, which can move the gradients at and beside Te. In our tests it moved some heavy elements' by next to nothing, and Bi's in Bi₂Se₃ by over half."], "values": {"sites": {"Ru": {"isomer_shift_mm_per_s": -0.53, "quadrupole_coupling_mm_per_s": -0.31, "Vzz_1e21_V_per_m2": -4.0, "asymmetry": 0.1, "Vzz_axis": "towards a neighbouring Te"}}}, "structure": {"cell": {"a": 5.263, "b": 7.003, "c": 11.865}, "sites": [["Pd", "4e", 0, 0, 0.1742], ["Ru", "2c", 0, 0.5, 0], ["Te", "4g", 0.2696, 0.1807, 0], ["Te", "8h", 0.2281, 0.1822, 0.3477]], "relaxed_in": "r²SCAN+rVV10", "starting_structure": "a calculated one from the Alexandria database"}, "ground_state": {"method": "r²SCAN+rVV10", "program": "dft", "energy_above_hull_meV_per_atom": 79, "magnetic_order": "none"}, "notes_on_the_results": {"notes": ["By Löwdin's projections, Ru's d orbitals hold 7.54 electrons, and dxy + dx²−y² − (dxz + dyz)/2 − dz² is −0.07, with z along the axis of Vzz. These counts move charge from anions to cations, so they compare only between sites with like neighbours, and to about 0.03 electron. A positive imbalance makes Vzz more positive, but uneven p orbitals, which aren't counted, often outweigh it."]}, "run_times": {"this_property": ["r²SCAN+rVV10 single point with electric field gradients, 2 runs (18 atoms): 41 s (210 k-points) and 47 s (432 k-points) on 16 vCPUs (Intel Xeon).", "r²SCAN+rVV10 single point (18 atoms, 210 k-points): 49 s on 16 vCPUs (Intel Xeon).", "Together these used 37 vCPU-minutes."]}}